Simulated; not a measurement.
{"what": "One Ar atom of 50 eV hits α-quartz SiO₂(0001) with 9.7 geminal silanols per nm², along the normal, as an ion from a plasma would", "aimed_at": "point 1 of an evenly scattered sequence", "series": "Other records change one of the energy, the projectile, the angle, the aim and the surface.", "method": "Born–Oppenheimer dynamics on r²SCAN forces from plane-wave PAW DFT in VASP, at a cutoff of 400 eV, with the PAW files Si_GW, O_GW_new, H_GW and Ar_GW, the Γ point, Gaussian smearing of 0.08 eV and no dipole correction. Our script moved the atoms by velocity Verlet, with a varying time step. The slab was relaxed in r²SCAN, to forces of 0.04 eV/Å, and starts at rest, with no thermal or zero-point motion. The Ar arrives as a neutral atom with 50 eV far from the surface, and stands for an ion that has been neutralised on its way in. The atoms at the slab's back are on weak springs, with friction and a mass of at least 16 daltons, so that they take up the shock as a deep solid would. Atoms over 4.8 Å to the side of the first contact have a weaker friction, which takes up what would have spread sideways, unless the projectile has touched them or they're off their sites. Spin-polarised states are tried as atoms come loose. They're also tried every 70 steps while a bond is broken. Up to 32 more trials come every four steps while a recoil of B, C, N, O, S, Se, Mo or W that has been torn from its bonds has no moment, or has come back with a high spin (when a lower one is tried), and up to 20 of them every ten steps while a bond is broken and there's no spin. A torn recoil counts as loose. If a trial's state is lower, and the atom or group that gains the moment is loose, that gets the difference back as motion, having been pulled back by too high a state. Otherwise the difference is lost. Whatever comes clear of the slab is taken out of the cell, and its energy is corrected for the rest of its way by calculating it and the slab apart. The run ends 60 fs after the last atom had 1 eV or was on its way out, or at a limit of time or steps. It goes on for up to 510 fs after the hardest collision while a halogen, or a projectile heavier than He, is driven in and most of the energy is potential, since it may then rebound. If a bond has changed, an atom other than H is over 2 Å from its place, or the slab has gained or lost an atom, it's then relaxed with its back held, which is a sudden quench.", "surface": "The slab was cut from the bulk crystal, with five planes of Si. Its lowest layers are held at the bulk's places, and their cut bonds are capped with OH. Its top was annealed with the learned potential PET-MAD-S 1.6, and r²SCAN+rVV10 then chose among several forms. The cell is Si₃₅O₈₄H₂₈, over 144 Å², and 9.3 Å thick. Here only 49 atoms count as its back, and the rest are free.", "known_errors": "This is one trajectory, and no yield or mean. The first collision changes smoothly with the aim and the energy, but what leaves and what damage stays can change wholly with a shift of a few tenths of an Å, as a real surface's vibrations would bring. The surface is undamaged, where one under a plasma is soon disordered. The electrons stay in their ground state, so an ion's neutralisation energy and any heating of the electrons are left out. Along the part of its path that lies no more than 1 Å outside the slab, Lindhard and Scharff's formula puts the projectile's loss to them at 2.3 eV (5% of its energy), which is only a rough guide for so slow an atom, and ignores the slab's gap, which should lessen it. The usual cells' sizes and frictions were tested with the learned potential NEP89 and a ZBL repulsion, on 780 impacts of Ar at 25 to 75 eV on 13 surfaces, against cells of about 800 to 1,500 atoms, which for the amorphous ones were wider but no deeper. The projectile's fate was the same in 97%, and the energy that it kept differed by a mean 0.4% of the impact's. Where either cell lost an atom off its top, both lost as many in about 70%. The counts of broken bonds differed by 28% of their mean. This sort of impact hasn't been checked against measurements.", "doubts": ["Some of these results are doubtful; see the notes after them."], "depths": "Depths count down from the host's top, which is the highest atom of its own elements in the slab at rest, outside any loose molecule, and are negative above that. Bonds are judged by distance.", "first_atoms_near_the_line_of_flight_in_r²SCAN": [{"atom": "O", "depth_Å": 0.0, "off_the_line_by_Å": 1.53, "bonded_to": "1 Si and 1 H", "its_shortest_bond_Å": 0.99, "Bader_charge_e": -1.55}, {"atom": "H", "depth_Å": 0.08, "off_the_line_by_Å": 1.77, "bonded_to": "1 O", "its_shortest_bond_Å": 0.99, "Bader_charge_e": 0.74}, {"atom": "Si", "depth_Å": 0.99, "off_the_line_by_Å": 1.4, "bonded_to": "4 O", "its_shortest_bond_Å": 1.62, "Bader_charge_e": 3.21}, {"atom": "O", "depth_Å": 1.47, "off_the_line_by_Å": 0.81, "bonded_to": "2 Si", "its_shortest_bond_Å": 1.62, "Bader_charge_e": -1.62}], "the_hardest_collision": {"about": "The step with the greatest force on the projectile, before anything had left. Its potential energy counts from the slab at rest and the projectile far away, and is a single point in each method on r²SCAN's structures.", "fs": 24.3, "depth_Å": 0.39, "nearest_atom": "O", "distance_Å": 1.52, "r²SCAN_force_eV_per_Å": 35.5, "the_projectile's_kinetic_energy_eV": 23.36, "potential_energy_eV": {"r²SCAN": 17.17, "r²SCAN+rVV10": 16.97, "PBEsol": 16.36, "RPBE": 17.88}, "the_methods'_spread": "1.52 eV, which is 3% of the impact's energy"}, "afterwards": {"about": "The slab was relaxed in r²SCAN to forces of 0.05 eV/Å, which can leave a few tenths of an eV of strain. The lasting energy is that of this slab over the untouched slab's and the free projectile's. The other methods' are single points on r²SCAN's structures.", "lasting_energy_eV (negative is downhill)": {"r²SCAN": 9.84, "r²SCAN+rVV10": 9.71, "PBEsol": 9.42, "RPBE": 9.45}, "methods_on_its_sign": "they agree", "starting_places_with_no_like_atom_within_1_Å": "1 Si and 2 O", "net_moment_before_and_after_μB": [0.0, 2.0], "the_projectile's_place": "1.27 0.41 2.32", "the_furthest_moves_of_over_1_Å": ["O from 0.72 -0.38 -1.47 to 2.46 -5.45 -4.94", "Si from 1.19 0.42 -2.80 to 1.69 1.26 -3.73", "O from 2.83 -5.31 -3.90 to 3.32 -5.30 -3.01"]}, "starting_structure": {"about": "36 atoms at and beneath the first contact, relaxed in r²SCAN. All places are in Cartesian Å, with x and y from the aim, and z from the host's top. The line of flight crosses x = y = 0 at z = 2.02.", "cell": [[6.439, 11.153, 0.0], [-12.878, 0.0, 0.0], [0.0, 0.0, 23.3]], "r²SCAN_gap_on_these_k-points_eV": 6.46, "atoms": ["H 1.25 2.60 0.00", "O -1.48 -0.39 0.00", "H -2.44 -0.60 -0.01", "H 2.16 -2.19 -0.01", "O 2.21 2.81 0.00", "O 3.12 -1.97 -0.01", "H -1.12 1.37 -0.08", "H -0.20 -3.41 -0.08", "H 3.48 -0.22 -0.08", "O 3.89 0.67 -0.24", "O -4.38 -0.92 -0.24", "O -0.71 2.26 -0.24", "O 0.21 -2.53 -0.24", "Si -0.53 -1.29 -0.99", "Si 3.15 1.90 -0.99", "Si -1.45 3.49 -0.99", "Si 4.07 -2.88 -0.99", "O 0.72 -0.38 -1.47", "O -3.88 1.23 -1.47", "O -0.20 4.41 -1.47", "O -2.96 -3.56 -1.48", "O 2.26 1.51 -2.29", "O -1.41 -1.67 -2.30", "O -2.33 3.11 -2.30", "O 3.19 -3.26 -2.30", "Si 1.19 0.42 -2.80", "Si -2.49 -2.76 -2.81", "Si -3.41 2.02 -2.80", "O -0.09 1.11 -3.50", "O 0.84 -3.66 -3.51", "O -3.76 -2.07 -3.51", "O 1.91 -0.53 -3.90", "O -2.70 1.06 -3.90", "Si -1.25 0.86 -4.60", "Si 3.35 -0.73 -4.60", "O -1.22 -0.64 -5.20"]}, "notes_on_the_results": {"doubts": ["The run reached its limit of steps at 569 fs, while an atom was still fast or loose or might rebound, so more might yet have happened."]}, "run_times": ["r²SCAN relaxation in VASP (147 atoms): 2,032 s on 32 vCPUs (AMD EPYC).", "single points of a free atom or molecule in VASP, in several spin states (r²SCAN) (1 atoms): 32 s on 16 vCPUs (AMD EPYC).", "a leg of a r²SCAN trajectory in VASP, 12 runs (148 atoms): 1,471 to 8,205 s each on 32 vCPUs (AMD EPYC, Intel Xeon).", "single points in VASP (r²SCAN, r²SCAN+rVV10, PBEsol, RPBE), 3 runs (147 to 148 atoms): 234 to 531 s each on 32 vCPUs (AMD EPYC).", "single points of a free atom or molecule in VASP, in several spin states (r²SCAN, r²SCAN+rVV10, PBEsol, RPBE) (1 atoms): 54 s on 16 vCPUs (AMD EPYC).", "r²SCAN relaxation in VASP, after an impact, 2 runs (148 atoms): 4,055 to 6,044 s each on 32 vCPUs (AMD EPYC).", "r²SCAN single point in VASP, with Bader's charges by critic2 (147 atoms): 183 s on 32 vCPUs (Intel Xeon)."]}